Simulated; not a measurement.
{"material": "Pb(111) on YF₃(111) (β-YF₃ structure)", "family": "metal films on oxides and halides", "design": {"metal": "Pb(111)", "substrate": "YF3(111)"}, "interface": "Pb(111) on YF₃(111) (β-YF₃ structure)", "metal_structure": "fcc", "model": "A clean film on a clean face, at 0 K. It is strained to a common cell with at least six of its atoms to a layer, and never to a smaller one or a multiple of that, even where the two lattices match, so it usually meets the face at many different sites. The work of adhesion is the work to part them, or twice the metal's surface energy if that is less. The contact angle follows from it by the Young–Dupré equation.", "method": "r²SCAN+rVV10 with PAW at 450 eV, in the DFT code. The learned potential PET-MAD searched for the face's reconstruction and the film's placing, and DFT relaxed the lowest that it found, with the ceramic's lower half held and the film's outer layers rigid. There is no dipole correction. Each material's crystal and surface energy, and an insulator's band edges, were calculated once beforehand, and aren't among this design's timed runs.", "check_against_measurements": {"summary": "The work of adhesion was compared with published wetting, mostly read at second hand (Harding 1970, Ogino 1973, Li 1992, Gladkikh 2015, and others). Nearly all is of liquid drops, whose works were divided by 0.78, the median ratio of the liquids' measured tensions to the calculated surface energies. On 46 pairs, changes were 0.73 J/m² off, against 0.84 for predicting none, but changes of substrate alone were no better than predicting none, and Fe, Co and Ni on silica came out about 1 J/m² too low. So the least change is supported only for a change of metal. A single contact angle, fitted to all pairs, does better, at 0.60. Pairs that reacted in the laboratory were left out, though some are allowed here, such as Ti on MgO. The angle was not scored, and the height and the barrier are unchecked. Three pairs that were found later, on Y₂O₃ and BaTiO₃, were missed by 0.4 to 0.6 J/m², and leave those figures nearly as they are. Only 16 of the listed crystals were compared, so the rest are unchecked, as are films of Sb, Bi and compounds.", "properties": {"work of adhesion": {"bar": "missed, with an error in a change of 0.73 J/m² where at most 0.45 was allowed, and 73% of signs right where 80% were needed", "least_change_taken_as_resolved": "0.8 J/m²"}}, "failed": {"a work of adhesion's change between two substrates": "an error in a change of 0.68 J/m², against a bar of 0.45 and 0.60 for predicting no change"}}, "work_of_adhesion_J_per_m2": 0.33, "work_to_part_J_per_m2": 0.33, "work_to_part_before_sides_relax_J_per_m2": 0.35, "work_to_part_by_PET_MAD_J_per_m2": 0.2, "contact_angle_degrees": 107, "metal_surface_energy_J_per_m2": 0.47, "ceramic_surface_energy_mean_of_both_faces_J_per_m2": 0.97, "first_layer_above_highest_ceramic_atom_angstrom": 2.5, "first_layer_to_nearest_ceramic_atom": {"Pb–F": {"least_angstrom": 2.94, "mean_angstrom": 3.35}, "Pb–Y": {"least_angstrom": 3.64, "mean_angstrom": 4.25}}, "in_the_top_angstrom_of_a_cell_of_the_bare_face": "4 F", "area_angstrom2": 119.0, "film_principal_strains": [0.0104, 0.008], "angle_as_laid_between_film_shortest_in_plane_bond_and_face_shortest_repeat_degrees": 23.4, "k_mesh": [3, 2, 1], "electron_barrier_with_HSE06_edges_eV": 3.96, "ceramic_HSE06_gap_on_its_mesh_eV": 10.32, "barrier_range_over_the_middle_atoms_eV": 0.65, "barrier_definition": "The bulk's HSE06 conduction edge, lined up on the electrostatic potential at the slab's middle atoms, less the slab's r²SCAN+rVV10 Fermi level. The range is the span of those atoms' line-ups. That span is between single sites of a thin, relaxed slab, and isn't the mean's error. In 173 test designs the innermost atoms alone moved the mean by at most about 0.25 eV.", "bulk_HSE06_and_r2SCAN_edges_seconds_on_16_CPUs": 31, "crystals": ["YF₃ is indexed in Pnma, with a = 6.364 Å, b = 6.838 Å, c = 4.347 Å, as DFT relaxed it. It started from the Crystallography Open Database's entry 4124705, which PET-MAD relaxed first."], "structure_relaxed_by_PET_MAD": {"cell_angstrom": [[-5.256, 7.723, 0.0], [-10.159, -7.723, 0.0], [0.0, 0.0, 31.613]], "elements": ["F", "F", "F", "F", "F", "F", "F", "F", "Y", "Y", "F", "F", "F", "F", "Y", "Y", "Y", "Y", "F", "F", "F", "F", "Y", "Y", "F", "F", "F", "F", "F", "F", "F", "F", "F", "F", "F", "F", "F", "F", "F", "F", "Y", "Y", "F", "F", "F", "F", "Y", "Y", "Y", "Y", "F", "F", "F", "F", "Y", "Y", "F", "F", "F", "F", "F", "F", "F", "F", "F", "F", "F", "F", "F", "F", "F", "F", "Y", "Y", "F", "F", "F", "F", "Y", "Y", "Y", "Y", "F", "F", "F", "F", "Y", "Y", "F", "F", "F", "F", "F", "F", "F", "F", "Pb", "Pb", "Pb", "Pb", "Pb", "Pb", "Pb", "Pb", "Pb", "Pb", "Pb", "Pb", "Pb", "Pb", "Pb", "Pb", "Pb", "Pb", "Pb", "Pb", "Pb", "Pb", "Pb", "Pb", "Pb", "Pb", "Pb", "Pb", "Pb", "Pb", "Pb", "Pb", "Pb", "Pb", "Pb", "Pb", "Pb", "Pb", "Pb", "Pb", "Pb", "Pb", "Pb", "Pb"], "positions_angstrom": [[-11.146, -0.928, 5.5], [-3.438, -0.928, 5.5], [-6.653, 1.328, 5.818], [-9.105, -6.395, 5.818], [-11.129, -4.061, 6.091], [-8.677, 3.662, 6.091], [-13.343, -2.385, 6.112], [-5.636, -2.385, 6.112], [-13.104, -0.273, 6.529], [-5.397, -0.273, 6.529], [-5.092, 3.462, 6.693], [-7.544, -4.262, 6.693], [-3.566, 1.261, 6.56], [-11.274, 1.261, 6.56], [-9.705, -0.399, 7.004], [-1.998, -0.399, 7.004], [-2.931, 3.373, 7.166], [-10.638, 3.373, 7.166], [-1.232, 1.601, 7.388], [-8.939, 1.601, 7.388], [-5.026, 6.955, 7.369], [-7.478, -0.768, 7.369], [-9.539, -4.764, 7.475], [-7.087, 2.959, 7.475], [-9.298, -2.45, 7.773], [-6.847, 5.274, 7.773], [-11.646, -0.984, 8.098], [-3.938, -0.984, 8.098], [-5.696, 1.221, 8.188], [-13.403, 1.221, 8.188], [-11.407, -3.741, 8.595], [-8.955, 3.982, 8.595], [-3.597, 4.926, 8.676], [-6.049, -2.798, 8.676], [-9.341, -0.24, 9.17], [-1.634, -0.24, 9.17], [-3.288, 2.166, 9.217], [-10.995, 2.166, 9.217], [-5.745, 3.548, 9.325], [-8.196, -4.175, 9.325], [-5.464, 5.787, 9.659], [-7.916, -1.936, 9.659], [-10.079, -5.864, 9.786], [-7.628, 1.859, 9.786], [-13.772, -0.612, 9.885], [-6.065, -0.612, 9.885], [-12.077, -2.146, 10.058], [-4.37, -2.146, 10.058], [-5.442, 1.57, 10.378], [-13.151, 1.57, 10.378], [-11.434, 0.036, 10.639], [-3.728, 0.036, 10.635], [-9.878, -2.427, 10.677], [-7.428, 5.297, 10.675], [-1.879, 1.418, 10.765], [-9.583, 1.42, 10.762], [-11.757, -4.118, 11.179], [-9.306, 3.608, 11.178], [-4.053, 4.96, 11.296], [-6.509, -2.76, 11.3], [-8.218, -0.341, 11.326], [-5.762, 7.388, 11.326], [-3.752, 2.226, 11.821], [-11.457, 2.223, 11.823], [-6.123, 3.153, 11.913], [-8.57, -4.569, 11.912], [-11.792, -1.819, 12.334], [-4.087, -1.815, 12.334], [-5.859, 0.398, 12.415], [-13.569, 0.398, 12.416], [-10.693, -5.852, 12.723], [-8.247, 1.871, 12.724], [-10.433, -3.565, 13.025], [-7.977, 4.165, 13.022], [-2.319, 0.16, 13.305], [-10.02, 0.149, 13.321], [-8.569, -2.221, 13.136], [-6.113, 5.513, 13.108], [-4.419, 3.781, 13.312], [-6.87, -3.942, 13.309], [-7.818, -0.192, 13.466], [-5.37, 7.537, 13.468], [-13.947, -1.818, 13.983], [-6.234, -1.818, 13.986], [-12.435, -4.064, 13.842], [-9.982, 3.663, 13.839], [-12.096, -0.316, 13.978], [-4.395, -0.315, 13.985], [-4.2, 1.827, 14.432], [-11.917, 1.832, 14.427], [-6.389, 3.493, 14.48], [-8.846, -4.268, 14.481], [-10.909, -2.024, 14.728], [-3.169, -2.004, 14.715], [-6.42, 0.437, 15.003], [-14.1, 0.42, 15.008], [-10.224, 3.475, 17.414], [-12.627, 9.104, 17.494], [-9.773, 6.959, 17.623], [-13.511, 2.126, 17.245], [-10.646, 0.012, 17.5], [-13.1, 5.584, 17.521], [-16.72, 0.653, 17.465], [-13.899, -1.489, 17.496], [-16.312, 4.193, 17.385], [-17.114, -2.875, 17.376], [-19.547, 2.717, 17.425], [-11.048, 5.305, 20.207], [-8.217, 3.256, 20.203], [-10.609, 8.867, 20.242], [-14.299, 3.927, 20.168], [-11.462, 1.846, 20.146], [-13.876, 7.465, 20.236], [-17.514, 2.523, 20.166], [-14.661, 0.447, 20.134], [-17.098, 6.026, 20.193], [-17.871, -0.998, 20.199], [-15.1, -3.119, 20.195], [-11.82, 7.23, 23.253], [-8.985, 5.124, 23.253], [-6.15, 3.017, 23.253], [-15.068, 5.826, 23.253], [-12.234, 3.719, 23.253], [-9.399, 1.613, 23.253], [-18.316, 4.422, 23.253], [-15.482, 2.315, 23.253], [-12.647, 0.209, 23.253], [-18.73, 0.911, 23.253], [-15.896, -1.195, 23.253], [-10.206, 3.485, 26.113], [-12.627, 9.102, 26.113], [-9.792, 6.996, 26.113], [-13.454, 2.081, 26.113], [-10.62, -0.025, 26.113], [-13.04, 5.592, 26.113], [-16.703, 0.677, 26.113], [-13.868, -1.429, 26.113], [-16.289, 4.188, 26.113], [-17.116, -2.834, 26.113], [-19.537, 2.783, 26.113]]}, "structure_relaxed_by_DFT": {"cell_angstrom": [[-5.256, 7.723, 0.0], [-10.159, -7.723, 0.0], [0.0, 0.0, 31.613]], "elements": ["F", "F", "F", "F", "F", "F", "F", "F", "Y", "Y", "F", "F", "F", "F", "Y", "Y", "Y", "Y", "F", "F", "F", "F", "Y", "Y", "F", "F", "F", "F", "F", "F", "F", "F", "F", "F", "F", "F", "F", "F", "F", "F", "Y", "Y", "F", "F", "F", "F", "Y", "Y", "Y", "Y", "F", "F", "F", "F", "Y", "Y", "F", "F", "F", "F", "F", "F", "F", "F", "F", "F", "F", "F", "F", "F", "F", "F", "Y", "Y", "F", "F", "F", "F", "Y", "Y", "Y", "Y", "F", "F", "F", "F", "Y", "Y", "F", "F", "F", "F", "F", "F", "F", "F", "Pb", "Pb", "Pb", "Pb", "Pb", "Pb", "Pb", "Pb", "Pb", "Pb", "Pb", "Pb", "Pb", "Pb", "Pb", "Pb", "Pb", "Pb", "Pb", "Pb", "Pb", "Pb", "Pb", "Pb", "Pb", "Pb", "Pb", "Pb", "Pb", "Pb", "Pb", "Pb", "Pb", "Pb", "Pb", "Pb", "Pb", "Pb", "Pb", "Pb", "Pb", "Pb", "Pb", "Pb"], "positions_angstrom": [[-11.146, -0.928, 5.5], [-3.438, -0.928, 5.5], [-6.653, 1.328, 5.818], [-9.105, -6.395, 5.818], [-11.129, -4.061, 6.091], [-8.677, 3.662, 6.091], [-13.343, -2.385, 6.112], [-5.636, -2.385, 6.112], [-13.104, -0.273, 6.529], [-5.397, -0.273, 6.529], [-5.092, 3.462, 6.693], [-7.544, -4.262, 6.693], [-3.566, 1.261, 6.56], [-11.274, 1.261, 6.56], [-9.705, -0.399, 7.004], [-1.998, -0.399, 7.004], [-2.931, 3.373, 7.166], [-10.638, 3.373, 7.166], [-1.232, 1.601, 7.388], [-8.939, 1.601, 7.388], [-5.026, 6.955, 7.369], [-7.478, -0.768, 7.369], [-9.539, -4.764, 7.475], [-7.087, 2.959, 7.475], [-9.298, -2.45, 7.773], [-6.847, 5.274, 7.773], [-11.646, -0.984, 8.098], [-3.938, -0.984, 8.098], [-5.696, 1.221, 8.188], [-13.403, 1.221, 8.188], [-11.407, -3.741, 8.595], [-8.955, 3.982, 8.595], [-3.597, 4.926, 8.676], [-6.049, -2.798, 8.676], [-9.341, -0.24, 9.17], [-1.634, -0.24, 9.17], [-3.288, 2.166, 9.217], [-10.995, 2.166, 9.217], [-5.745, 3.548, 9.325], [-8.196, -4.175, 9.325], [-5.464, 5.787, 9.659], [-7.916, -1.936, 9.659], [-10.079, -5.864, 9.786], [-7.628, 1.859, 9.786], [-13.772, -0.612, 9.885], [-6.065, -0.612, 9.885], [-12.077, -2.146, 10.058], [-4.37, -2.146, 10.058], [-5.447, 1.57, 10.389], [-13.158, 1.57, 10.392], [-11.445, 0.038, 10.598], [-3.74, 0.036, 10.593], [-9.882, -2.416, 10.644], [-7.432, 5.308, 10.644], [-1.89, 1.385, 10.83], [-9.595, 1.39, 10.823], [-11.746, -4.131, 11.15], [-9.299, 3.595, 11.15], [-4.056, 4.949, 11.256], [-6.512, -2.773, 11.259], [-8.181, -0.342, 11.306], [-5.72, 7.386, 11.308], [-3.767, 2.25, 11.78], [-11.47, 2.245, 11.788], [-6.122, 3.165, 11.884], [-8.569, -4.557, 11.887], [-11.816, -1.82, 12.282], [-4.114, -1.821, 12.282], [-5.865, 0.406, 12.369], [-13.572, 0.408, 12.377], [-10.67, -5.844, 12.713], [-8.226, 1.878, 12.708], [-10.421, -3.547, 12.997], [-7.966, 4.182, 12.993], [-2.352, 0.203, 13.04], [-10.052, 0.19, 13.08], [-8.56, -2.206, 13.075], [-6.102, 5.526, 13.058], [-4.42, 3.791, 13.304], [-6.868, -3.933, 13.31], [-7.83, -0.183, 13.471], [-5.383, 7.547, 13.481], [-13.944, -1.81, 13.933], [-6.233, -1.811, 13.931], [-12.424, -4.042, 13.785], [-9.966, 3.688, 13.796], [-12.096, -0.304, 13.952], [-4.391, -0.3, 13.951], [-4.173, 1.831, 14.342], [-11.883, 1.832, 14.354], [-6.388, 3.5, 14.42], [-8.838, -4.248, 14.425], [-10.836, -1.971, 14.616], [-3.09, -1.944, 14.602], [-6.376, 0.45, 14.917], [-14.067, 0.445, 14.927], [-10.186, 3.502, 17.416], [-12.625, 9.202, 17.484], [-9.77, 6.974, 17.559], [-13.44, 2.181, 17.302], [-10.596, 0.006, 17.458], [-13.057, 5.602, 17.443], [-16.674, 0.688, 17.393], [-13.843, -1.513, 17.47], [-16.285, 4.163, 17.4], [-17.083, -2.838, 17.378], [-19.533, 2.761, 17.441], [-11.008, 5.344, 20.155], [-8.188, 3.283, 20.212], [-10.584, 8.886, 20.198], [-14.248, 3.971, 20.152], [-11.427, 1.856, 20.133], [-13.856, 7.471, 20.155], [-17.485, 2.543, 20.137], [-14.646, 0.463, 20.092], [-17.085, 6.041, 20.158], [-17.862, -0.945, 20.12], [-15.089, -3.071, 20.167], [-11.851, 7.199, 23.108], [-9.016, 5.093, 23.108], [-6.182, 2.986, 23.108], [-15.099, 5.795, 23.108], [-12.265, 3.688, 23.108], [-9.43, 1.582, 23.108], [-18.348, 4.39, 23.108], [-15.513, 2.284, 23.108], [-12.678, 0.178, 23.108], [-18.761, 0.88, 23.108], [-15.927, -1.226, 23.108], [-10.237, 3.454, 25.968], [-12.658, 9.071, 25.968], [-9.823, 6.965, 25.968], [-13.485, 2.05, 25.968], [-10.651, -0.056, 25.968], [-13.072, 5.561, 25.968], [-16.734, 0.646, 25.968], [-13.899, -1.46, 25.968], [-16.32, 4.156, 25.968], [-17.148, -2.865, 25.968], [-19.568, 2.752, 25.968]]}, "run_times": ["search of a film's placings with PET-MAD (140 atoms): 116 s on 16 vCPUs (Intel Xeon).", "r²SCAN+rVV10 relaxation of a slab, 5 runs (44 to 140 atoms): 33 to 296 s each on 16 vCPUs (AMD EPYC, Intel Xeon).", "r²SCAN+rVV10 levels of a slab (140 atoms): 74 s on 16 vCPUs (AMD EPYC)."]}